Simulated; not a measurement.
{"formula": "Ru2RhGa3", "space_group": "P4/mmm", "property": "relaxed structure and formation energy", "method": {"name": "r²SCAN", "program": "dft", "known_error": "On alloys and other crystals with few anions or none in our tests, it missed measured formation enthalpies by 0.05 eV per atom and volumes by 1.5% on average. Its competing phases and elements may have used any of our builds. Put on one zero, their energies agreed within 0.13 meV per atom in nine of ten, but about one magnetic run in fifty ended in another state."}, "notes": ["A learned potential took the relaxation's first steps, and DFT finished it. No distortion of lower symmetry was looked for, except any that an order of spins or orbitals brings, so the crystal may be unstable against one.", "The hull is built from a list of measured and predicted phases of these elements, in the same method. Most of those were relaxed by a learned potential and then loosely by DFT, which in a few left the potential's cell as it was.", "In our tests the cohesive energies of 22 transition metals missed by 0.4 eV per atom on average, and a compound carries its elements' errors in proportion.", "The states at the Fermi level are averaged over about 0.1 eV.", "A label such as Ga1 counts that element's sites, in the structure's order.", "The formation energy is relative to hcp Ru, fcc Rh and α-Ga."], "structure": {"cell": {"a": 2.997, "c": 8.999}, "sites": [["Ru", "2g", 0, 0, 0.3329], ["Rh", "1a", 0, 0, 0], ["Ga", "1d", 0.5, 0.5, 0.5], ["Ga", "2h", 0.5, 0.5, 0.1706]], "relaxed_in": "r²SCAN", "before_relaxation": {"source": "a calculated one from the Alexandria database", "space_group": "P4/mmm", "cell": {"a": 3.029, "c": 9.104}, "sites": [["Ru", "2g", 0, 0, 0.3334], ["Rh", "1a", 0, 0, 0], ["Ga", "1d", 0.5, 0.5, 0.5], ["Ga", "2h", 0.5, 0.5, 0.1702]]}}, "values": {"formation_energy_eV_per_atom": -0.485, "energy_above_hull_meV_per_atom": 9, "cohesive_energy_eV_per_atom": 4.91, "band_gap_eV": 0.0, "states_at_fermi_level_per_eV_per_atom": 0.6, "unenhanced_sommerfeld_coefficient_mJ_per_K2_per_mol_of_atoms": 1.41, "density_g_per_cm3": 10.56, "volume_Å3_per_atom": 13.47, "magnetic_order": "none", "dimensions_of_bonding": 3, "is_polar": false, "nearest_neighbours_Å": {"Ru–Ga": 2.57, "Rh–Ga": 2.62}, "neighbours": {"Ru": "8 Ga (4 at 2.57 and 4 at 2.60 Å), 1 Rh at 3.00 Å and 5 Ru (4 at 3.00 and 1 at 3.01 Å)", "Rh": "8 Ga at 2.62 Å, 2 Ru at 3.00 Å and 4 Rh at 3.00 Å", "Ga1": "8 Ru at 2.60 Å and 6 Ga (2 at 2.96 and 4 at 3.00 Å)", "Ga2": "4 Ru at 2.57 Å, 4 Rh at 2.62 Å and 6 Ga (1 at 2.96, 4 at 3.00 and 1 at 3.07 Å)"}, "lowest_mixture_of_other_formulas": [{"formula": "RuRhGa2", "space_group": "Fm-3m", "share_of_atoms": 0.667, "formation_energy_eV_per_atom": -0.578, "structure_is_from": "the Materials Project"}, {"formula": "RuGa2", "space_group": "Fddd", "share_of_atoms": 0.25, "formation_energy_eV_per_atom": -0.439, "structure_is_from": "the Materials Project"}, {"formula": "Ru", "share_of_atoms": 0.083}], "energy_above_that_mixture_meV_per_atom": 9}, "notes_on_the_results": {"notes": ["Another structure of this formula, one built by analogy with a form of LiRu₂Ga₃, in space group Cmmm, lies 8 meV per atom below the crystal. That structure has a formation energy of −0.493 eV per atom and 13.5 Å³ per atom, and is listed with 6 atoms in its primitive cell. On its own mesh of k-points, that structure's gap is zero in r²SCAN.", "No lower state came from starting with parallel or opposed spins."]}, "run_times": {"relaxation_and_ground_state": ["The learned potential PET-MAD, first guess at the structure, which DFT may not use (6 atoms): 15 s on 4 vCPUs (Intel Xeon).", "r²SCAN single point, 12 runs: from 6 s (6 atoms, 400 k-points, light settings) to 27 s (12 atoms, 200 k-points, spin-polarised, light settings) on 4 vCPUs (Intel Xeon), summing to 3.2 min.", "r²SCAN relaxation (6 atoms, 486 k-points, 5 steps): 19 s on 4 vCPUs (Intel Xeon).", "r²SCAN single point with band energies (6 atoms, 486 k-points, bands at 247 k-points): 19 s on 4 vCPUs (Intel Xeon).", "Together these used 16 vCPU-minutes."]}}